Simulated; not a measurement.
{"formula": "Li2PtH6", "space_group": "Fm-3m", "property": "effective masses", "method": {"name": "r²SCAN without spin–orbit coupling or phonons, as the bare bands' conductivity masses, averaged over each edge's carriers at 300 K", "program": "The DFT code and BoltzTraP2 26.3.1", "known_error": "In our tests against HSE06 with spin–orbit coupling, r²SCAN's mean masses were 8% off for the electrons of 12 semiconductors and 13% off for the holes of nine, which were mostly too light."}, "notes": ["The distance to the next band is the least at one k-point, among the states within 0.1 eV of the edge.", "Spin–orbit coupling on its heavy atoms can change the masses markedly.", "Coordinates of k are in the reciprocal axes of the conventional cell.", "The remaining notes are on the crystal's structure and ground state.", "The gap in r²SCAN is typically 20 to 30% too narrow, by our tests."], "values": {"electron_mass_mₑ": 0.39, "electron_density_of_states_mass_mₑ": 0.85, "effective_density_of_conduction_states_at_300_K_per_cm3": 2e+19, "conduction_bottom_at": "X", "distance_to_the_next_conduction_band_eV": 4.78, "hole_mass_mₑ": 0.69, "hole_density_of_states_mass_mₑ": 4.7, "effective_density_of_valence_states_at_300_K_per_cm3": 2.5e+20, "valence_top_at": "near k = (0.38, 0.38, 0.02)", "distance_to_the_next_valence_band_eV": 0.27}, "structure": {"cell": {"a": 6.692}, "sites": [["Li", "8c", 0.25, 0.25, 0.25], ["Pt", "4a", 0, 0, 0], ["H", "24e", 0.2436, 0, 0]], "relaxed_in": "r²SCAN", "starting_structure": "a calculated one from the Materials Project"}, "ground_state": {"method": "r²SCAN", "program": "dft", "energy_above_hull_meV_per_atom": 0, "magnetic_order": "none"}, "run_times": {"this_property": ["r²SCAN single point with band energies, 7 runs (9 atoms, 5×5×5 k-mesh): from 4 s (bands at 35 k-points) to 8 s (bands at 166 k-points) on 4 vCPUs (AMD EPYC), summing to 40 s.", "BoltzTraP2, band interpolation and Boltzmann transport (9 atoms, 4 bands, 505 irreducible k-points): 31 s on 4 vCPUs (AMD EPYC).", "Together these used 4.7 vCPU-minutes."]}}